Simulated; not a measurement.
{"formula": "BaFeAsO", "space_group": "P4/nmm", "property": "orbital make-up of the electronic states", "method": {"name": "r²SCAN, with Löwdin's projections of the states", "program": "our DFT code", "known_error": "In our tests on 61 crystals, our DFT code and VASP agreed within 0.05 eV on a centre and 1 point on a share nine times in ten, but another choice of orbitals often changes a share by 10 to 60% of itself, and typically moves a centre by 0.1 eV, or by 0.3 for an early metal's d and 0.7 for a metal's p."}, "notes": ["Our DFT code projects the states on free atoms' orbitals, made orthogonal by Löwdin's method, and our own script averages over energy, so counts and shares are approximate.", "A shell's centre is the mean energy of the middle 80% of its filled states, over all its element's atoms, and its marks are the means around their 10% and 90% points. Its count includes its share of the bonds, so a formally empty shell has one too.", "What a shell has below the lowest energy that is counted, as in the 2s bands of N, O and F, is left out, so its count can be short.", "Energies are from the Fermi level, and states are counted down to −12 eV, or −17 for Ba 5p and As 4s. A shell may have gaps between its marks, so its centre is a mean and needn't be a level. Weight in a distant band can pull a mark far out, and the centre too.", "Densities of states are of both spins, and are converged to about 5%, except beside narrow peaks and in dips. Those at the Fermi level are averaged over about 0.1 eV, so beside a steep edge they take in its tail.", "The rest of the states lies in shells that aren't named, such as most elements' outer s, or in no orbital, as between the atoms. Most metals' empty p shells aren't projected on, so their neighbours' counts and shares take in part of that weight.", "The empty d shell of Ba is projected on for the shares, and not for the counts.", "The d shell of Ba is wide enough to take in part of the neighbours' states, so its weight at the Fermi level can be too high.", "These states are calculated without spin–orbit coupling, which would split Ba 5p.", "The remaining notes are on the crystal's structure and ground state.", "In square sheets of Fe in tetrahedra, r²SCAN gives moments that are too large, and often a gap. Real crystals with such sheets are mostly metals, with smaller moments or, as in FeSe and LiFeAs, no magnetic order.", "r²SCAN can give a metal moments that are too large, or that the real one lacks, and can choose the wrong order."], "structure": {"origin_choice": 2, "cell": {"a": 4.178, "c": 10.328}, "sites": [["Ba", "2c", 0.25, 0.25, 0.3687], ["Fe", "2a", 0.75, 0.25, 0], ["As", "2c", 0.25, 0.25, 0.8785], ["O", "2b", 0.75, 0.25, 0.5]], "relaxed_in": "r²SCAN", "starting_structure": "a calculated one from the Open Quantum Materials Database"}, "values": {"filled_shells": {"Ba 5p": {"electrons_per_atom": 5.8, "centre_eV": -10.67, "lower_mark_eV": -11.2, "upper_mark_eV": -9.2}, "Fe 3d": {"electrons_per_atom": 6.6, "centre_eV": -3.27, "lower_mark_eV": -4.6, "upper_mark_eV": -0.9}, "As 4s": {"electrons_per_atom": 1.8, "centre_eV": -11.14, "lower_mark_eV": -11.9, "upper_mark_eV": -7.3}, "As 4p": {"electrons_per_atom": 4.1, "centre_eV": -2.99, "lower_mark_eV": -4.8, "upper_mark_eV": -1.0}, "O 2p": {"electrons_per_atom": 5.3, "centre_eV": -1.17, "lower_mark_eV": -3.0, "upper_mark_eV": -0.4}}, "states_at_the_fermi_level_per_eV_per_atom": 0.69, "mean_states_per_eV_per_atom_in_ranges_from_the_fermi_level": {"−1.5 to 0 eV": 1.01, "−0.3 to 0 eV": 0.54, "0 to 0.3 eV": 0.45, "0 to 1.5 eV": 0.54}, "shares_at_the_fermi_level_percent": {"O 2p": 63, "Fe 3d": 24, "Ba 5d": 4, "As 4p": 3, "As 4s": 1, "the rest": 5}, "states_at_the_fermi_level_per_eV_per_atom_of_its_element": {"Ba 5d": 0.11, "Fe 3d": 0.68, "As 4s": 0.015, "As 4p": 0.085, "O 2p": 1.74}}, "ground_state": {"method": "r²SCAN", "program": "our DFT code", "energy_above_hull_meV_per_atom": 289, "magnetic_order": "ferrimagnetic"}, "notes_on_the_results": {"notes": ["Within 1.5 eV of the Fermi level the density of states, per eV and atom and averaged over about 0.1 eV, is highest (1.55) at −1.20 eV. It stays above half of that from −1.88 to −0.53 eV, which reaches beyond those 1.5 eV. Within 1.5 eV of the Fermi level it is lowest (0.29) at +0.25 eV."]}, "run_times": {"this_property": ["Our DFT code, r²SCAN single point with density of states, 2 runs (8 atoms, 324 k-points, 1,792-point k-mesh for the density of states, spin-polarised): 50 to 53 s each on 16 vCPUs (AMD EPYC).", "Of these, the runs added for the analysis of the shells (methods run: r²SCAN) used 14 vCPU-minutes.", "Of these, the runs added for the analysis of the Fermi level (methods run: r²SCAN) used 13 vCPU-minutes.", "A calculation may also rest on runs that weren't added for it."]}}